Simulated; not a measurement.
{"material": "amorphous SiO₂/largely crystalline HfO₂ with an oxide layer of 75% Sr and 25% Ho", "family": "dipole layers between amorphous silica and largely crystalline hafnia", "design": {"dopant": "Sr", "codopant": "Ho", "share": 25}, "added_cations_1e14_per_cm2": {"Ho": 1.81, "Sr": 5.44}, "method": "Learned potentials made this structure. NEP89 quenched the two films, and PET-MAD relaxed them, and then, with every mass set to 25 u, melted the middle of the stack at 5000 K, held it at 3200 K for 4.5 ps, cooled it to 1400 K in 9 ps and then to 100 K, and relaxed it. r²SCAN in our DFT code at 500 eV (PAW, Γ point, dipole correction) then relaxed it for up to 12 steps, towards 0.12 eV/Å. Atoms tagged 0 stayed where the potentials put them, and those tagged 2 moved as one body. The undoped stacks' and crystalline oxides' values were calculated beforehand in our DFT code, with the same PAW files. A threshold shift is the vacuum step of a blank, which is the same stack with a layer of HfO₂, less this stack's. The learned potential is poor for open 4f shells, so it melted Y in place of Ho, and only the DFT relaxation tells the two apart. There Ho is trivalent, with its 4f electrons held in the core, so their levels are left out of the gap.", "check_against_measurements": "This method missed its check: for six elements, differences between mean shifts were 0.32 V off, where 0.25 was allowed and predicting no change gives 0.44. That supports a large change's direction, and not its size. The other quantities are unchecked. No measured shift was compared for Ho. Measured with Sr alone, in other stacks: the most negative of five caps of unknown dose (Kirsch et al., Applied Physics Letters, 2008), whose shifts were 0.25 to 0.6 V in size (Sivasubramani et al., VLSI Symposium 2007).", "limits": "There is no silicon channel, gate metal or fixed charge, and the layer was put at the interface by hand. The potentials have no explicit long-range electrostatics. PET-MAD's energies favour large dipoles more than r²SCAN's do, so it probably exaggerates differences between layers. The slab's free faces can set its gap. The melt's height is fixed by an assumed volume for each oxide, which the added thickness mostly repeats.", "note": "This is one small glass. Its step scatters from glass to glass by 0.6 to 1.2 V, depending on the layer, so only the mean of many is a prediction. A state's shares are as our DFT code divides it among the atoms, and another division would give other shares.", "caution": "Some of these results are doubtful; see the notes after them.", "zero_of_the_shifts": "The blank only adds HfO₂ to HfO₂, which should shift nothing, yet its vacuum step lies 0.26 ± 0.05 V from that of the stack with no layer, for an unknown cause. So the zero of these shifts is unsure by about that much, and those from the blank were mostly more negative than the measured ones.", "threshold_shift_of_all_cells_V": {"mean": -0.954, "standard_error": 0.081, "cells": 128, "mean_from_the_stack_with_no_layer": -0.689}, "r2SCAN": {"vacuum_step_hafnia_less_silica_eV": -0.866, "slab_gap_eV": 4.095, "highest_filled_state_shares": {"O": 0.94, "Si": 0.01, "Hf": 0.05, "Ho": 0.0, "Sr": 0.01}, "lowest_empty_state_shares": {"O": 0.58, "Si": 0.07, "Hf": 0.13, "Ho": 0.03, "Sr": 0.19}, "threshold_shift_V": -0.995, "largest_force_left_eV_per_angstrom": 0.095, "dopants": {"Ho": {"effective_coordination_number": 5.15, "oxygen_bond_angstrom": 2.26, "share_of_its_oxygens_on_Si": 0.85, "share_of_its_oxygens_on_Hf": 0.31}, "Sr": {"effective_coordination_number": 5.05, "oxygen_bond_angstrom": 2.532, "share_of_its_oxygens_on_Si": 0.69, "share_of_its_oxygens_on_Hf": 0.42}}, "Si_O_Si_bridges": 39, "oxygens_on_one_Si": 18, "O_O_bonds": 0}, "structure_from_the_learned_potentials": {"cell_angstrom": [10.5, 10.5, 29.0], "elements": "O O O O Si O Si O O O O O Si O O Si Si Si O Si Si O O O Si O Si O O Si O O O Si O O O O O Si Si O O Si O O O O O Si Si O O O O O O Si Si O Si O O O Si Si O O Si O O Si O Hf Hf O O O O O O O O O O O O Hf O O Hf Hf O O O Hf Hf O O Hf O Hf Hf O Hf Hf Hf Hf O O Hf O Hf O O O O O O O O O O Hf O O O O Hf Hf Hf Hf O O O O Hf O Hf O O Hf O O O O Ho Sr O O O O O O Ho Sr O Sr Sr Sr Sr", "tags": "01001111001000010100011011110001001000001110110010001011111100011010110121211222221112211222122211121112112111222212111121112122211212222221211111111111111111111", "positions_angstrom": [[7.958, 3.794, 7.629], [5.851, 8.314, 10.045], [5.118, 6.359, 5.329], [9.864, 5.05, 6.078], [2.948, 9.591, 9.531], [0.821, 2.778, 9.799], [3.524, 4.697, 10.967], [3.275, 8.631, 10.791], [9.252, 0.925, 7.78], [0.346, 1.408, 5.648], [4.78, 3.742, 11.603], [6.62, 9.999, 7.643], [1.799, 3.466, 8.592], [5.679, 4.941, 7.418], [5.818, 0.955, 5.47], [8.196, 9.957, 16.476], [1.825, 1.175, 6.325], [4.089, 8.239, 13.849], [1.164, 7.209, 6.536], [4.845, 2.131, 6.021], [5.746, 4.946, 5.785], [6.427, 3.77, 9.677], [7.288, 2.594, 11.797], [1.703, 10.051, 6.331], [0.95, 1.247, 10.405], [2.801, 7.34, 13.791], [8.326, 6.269, 11.963], [7.029, 5.214, 11.911], [5.318, 7.782, 7.659], [0.31, 5.913, 7.11], [3.46, 8.271, 5.984], [2.364, 4.718, 12.058], [8.858, 8.914, 8.81], [5.643, 9.071, 8.592], [5.074, 7.953, 12.499], [2.117, 8.838, 8.409], [7.311, 4.863, 5.32], [4.976, 3.59, 5.269], [1.847, 2.175, 7.613], [2.095, 8.552, 6.811], [9.558, 7.522, 9.47], [5.829, 0.409, 12.039], [7.643, 0.618, 9.951], [9.296, 1.217, 6.151], [9.528, 5.603, 12.816], [3.076, 3.963, 9.515], [4.357, 10.012, 8.91], [9.771, 6.56, 8.135], [8.528, 6.608, 10.376], [6.4, 3.652, 8.102], [5.002, 7.804, 6.059], [8.697, 2.614, 5.575], [0.224, 7.989, 10.43], [8.28, 0.032, 5.602], [10.199, 0.301, 10.041], [8.319, 0.166, 12.479], [4.235, 6.153, 10.648], [8.899, 0.017, 9.078], [7.261, 0.952, 11.53], [8.37, 9.105, 15.121], [6.719, 10.214, 6.006], [3.318, 1.574, 5.747], [5.481, 2.404, 7.531], [1.052, 1.246, 11.996], [1.08, 2.63, 15.303], [8.514, 4.124, 6.133], [2.339, 0.521, 9.964], [6.064, 8.851, 5.381], [6.402, 3.873, 11.276], [3.932, 9.845, 13.994], [1.253, 4.799, 7.842], [4.619, 7.696, 10.956], [6.261, 2.399, 21.908], [9.091, 9.325, 19.547], [7.726, 2.397, 23.3], [5.277, 9.431, 18.173], [9.863, 4.132, 20.044], [1.008, 5.9, 21.911], [1.008, 9.404, 21.907], [1.01, 2.402, 21.917], [8.984, 9.412, 21.71], [3.772, 7.653, 23.666], [10.24, 0.642, 19.965], [10.067, 5.807, 17.919], [4.942, 6.41, 17.707], [6.578, 4.145, 23.73], [3.735, 9.414, 21.711], [0.727, 0.76, 18.018], [4.869, 0.758, 20.049], [3.77, 4.151, 23.677], [5.148, 7.648, 22.201], [7.73, 5.896, 23.299], [1.249, 6.906, 16.163], [1.333, 7.652, 23.719], [8.986, 2.4, 21.718], [5.142, 0.65, 22.2], [5.584, 6.003, 15.836], [1.536, 1.324, 16.206], [4.309, 4.907, 15.0], [10.392, 0.652, 22.202], [7.947, 8.849, 17.717], [6.423, 7.623, 18.625], [3.802, 9.39, 19.561], [6.583, 7.647, 23.726], [3.716, 5.841, 19.35], [6.258, 0.871, 18.389], [7.73, 9.401, 23.296], [3.753, 2.589, 19.349], [10.068, 2.61, 17.979], [10.262, 7.592, 20.026], [2.48, 5.9, 23.296], [6.257, 9.399, 21.911], [2.479, 2.401, 23.305], [9.018, 4.151, 23.673], [7.354, 5.29, 15.574], [1.326, 0.649, 23.729], [9.344, 0.46, 16.968], [4.678, 1.902, 17.718], [2.845, 7.816, 18.781], [7.322, 2.617, 18.477], [9.017, 0.649, 23.675], [0.206, 9.222, 18.158], [4.777, 4.19, 20.113], [8.945, 5.993, 19.602], [6.575, 0.65, 23.725], [2.585, 10.49, 18.472], [3.768, 0.652, 23.673], [1.33, 4.153, 23.731], [10.395, 7.652, 22.198], [8.895, 2.266, 19.603], [1.012, 7.35, 18.055], [10.394, 4.149, 22.205], [7.777, 7.812, 20.057], [8.985, 5.902, 21.714], [9.022, 7.653, 23.667], [3.738, 5.897, 21.714], [2.479, 9.404, 23.295], [3.735, 2.404, 21.719], [5.142, 4.146, 22.205], [3.18, 4.22, 18.181], [6.259, 5.895, 21.914], [1.055, 4.119, 18.26], [4.994, 7.583, 20.096], [7.747, 0.402, 19.693], [6.839, 0.417, 16.416], [1.689, 5.745, 19.32], [2.351, 5.324, 14.536], [9.273, 6.67, 15.201], [10.091, 2.63, 14.693], [5.289, 7.846, 14.963], [7.359, 5.868, 18.481], [8.032, 7.66, 12.766], [1.767, 2.37, 19.126], [2.152, 2.938, 14.122], [6.835, 9.278, 13.448], [8.242, 2.95, 16.187], [1.192, 4.027, 16.217], [3.552, 1.455, 12.566], [3.761, 0.116, 16.308], [0.115, 3.503, 12.416], [10.359, 9.35, 12.26]]}, "structure_after_r2SCAN": {"cell_angstrom": [10.5, 10.5, 29.0], "elements": "O O O O Si O Si O O O O O Si O O Si Si Si O Si Si O O O Si O Si O O Si O O O Si O O O O O Si Si O O Si O O O O O Si Si O O O O O O Si Si O Si O O O Si Si O O Si O O Si O Hf Hf O O O O O O O O O O O O Hf O O Hf Hf O O O Hf Hf O O Hf O Hf Hf O Hf Hf Hf Hf O O Hf O Hf O O O O O O O O O O Hf O O O O Hf Hf Hf Hf O O O O Hf O Hf O O Hf O O O O Ho Sr O O O O O O Ho Sr O Sr Sr Sr Sr", "tags": "01001111001000010100011011110001001000001110110010001011111100011010110121211222221112211222122211121112112111222212111121112122211212222221211111111111111111111", "positions_angstrom": [[7.958, 3.794, 7.629], [5.854, 8.318, 10.042], [5.118, 6.359, 5.329], [9.864, 5.05, 6.078], [2.955, 9.578, 9.537], [0.812, 2.752, 9.776], [3.501, 4.725, 10.931], [3.29, 8.616, 10.79], [9.252, 0.925, 7.78], [0.346, 1.408, 5.648], [4.724, 3.753, 11.583], [6.62, 9.999, 7.643], [1.799, 3.466, 8.592], [5.679, 4.941, 7.418], [5.818, 0.955, 5.47], [7.855, 10.0, 16.183], [1.825, 1.175, 6.325], [4.24, 8.016, 13.912], [1.164, 7.209, 6.536], [4.845, 2.131, 6.021], [5.746, 4.946, 5.785], [6.397, 3.748, 9.67], [7.216, 2.619, 11.794], [1.703, 10.051, 6.331], [0.939, 1.216, 10.408], [2.867, 7.268, 13.907], [8.218, 6.316, 11.852], [6.919, 5.268, 11.843], [5.318, 7.782, 7.659], [0.31, 5.913, 7.11], [3.46, 8.271, 5.984], [2.34, 4.797, 12.012], [8.858, 8.914, 8.81], [5.643, 9.071, 8.592], [5.089, 7.764, 12.466], [2.117, 8.838, 8.409], [7.311, 4.863, 5.32], [4.976, 3.59, 5.269], [1.847, 2.175, 7.613], [2.095, 8.552, 6.811], [9.517, 7.511, 9.465], [5.725, 0.44, 11.875], [7.633, 0.662, 9.905], [9.296, 1.217, 6.151], [9.421, 5.635, 12.681], [3.068, 3.946, 9.508], [4.357, 10.012, 8.91], [9.771, 6.56, 8.135], [8.42, 6.584, 10.254], [6.4, 3.652, 8.102], [5.002, 7.804, 6.059], [8.697, 2.614, 5.575], [0.14, 7.948, 10.486], [8.28, 0.032, 5.602], [10.178, 0.286, 10.053], [8.185, 0.197, 12.449], [4.222, 6.141, 10.522], [8.891, 0.017, 9.075], [7.182, 0.99, 11.465], [8.175, 9.081, 14.917], [6.719, 10.214, 6.006], [3.318, 1.574, 5.747], [5.481, 2.404, 7.531], [1.061, 1.25, 11.987], [0.847, 2.638, 14.997], [8.514, 4.124, 6.133], [2.326, 0.505, 9.941], [6.064, 8.851, 5.381], [6.343, 3.895, 11.263], [4.278, 9.645, 14.006], [1.253, 4.799, 7.842], [4.622, 7.658, 10.922], [5.756, 2.484, 21.557], [8.6, 9.408, 19.23], [7.22, 2.482, 22.95], [4.793, 9.544, 17.779], [9.324, 4.239, 19.68], [0.502, 5.984, 21.56], [0.503, 9.489, 21.557], [0.505, 2.487, 21.567], [8.478, 9.497, 21.36], [3.267, 7.738, 23.316], [9.752, 0.735, 19.637], [9.629, 5.881, 17.584], [4.478, 6.44, 17.504], [6.073, 4.23, 23.379], [3.23, 9.498, 21.361], [0.298, 0.836, 17.745], [4.443, 0.844, 19.695], [3.265, 4.236, 23.327], [4.643, 7.732, 21.851], [7.225, 5.981, 22.949], [0.96, 6.919, 15.962], [0.828, 7.737, 23.369], [8.481, 2.485, 21.368], [4.637, 0.734, 21.849], [5.635, 5.695, 15.882], [1.154, 1.331, 15.935], [4.239, 4.713, 15.055], [9.887, 0.737, 21.852], [7.485, 9.017, 17.457], [5.878, 7.787, 18.229], [3.356, 9.5, 19.245], [6.078, 7.732, 23.375], [3.255, 5.92, 19.058], [5.84, 0.968, 17.985], [7.225, 9.486, 22.946], [3.297, 2.658, 19.014], [9.644, 2.682, 17.642], [9.731, 7.621, 19.672], [1.975, 5.984, 22.946], [5.752, 9.484, 21.561], [1.974, 2.486, 22.954], [8.512, 4.236, 23.323], [7.283, 4.942, 15.226], [0.821, 0.734, 23.378], [8.989, 0.53, 16.637], [4.236, 1.971, 17.373], [2.374, 7.916, 18.548], [6.895, 2.706, 18.037], [8.512, 0.734, 23.324], [-0.24, 9.301, 17.906], [4.348, 4.257, 19.765], [8.413, 6.083, 19.179], [6.07, 0.734, 23.375], [2.15, 10.597, 18.177], [3.263, 0.737, 23.323], [0.824, 4.238, 23.381], [9.89, 7.737, 21.847], [8.424, 2.368, 19.233], [0.584, 7.429, 17.803], [9.889, 4.234, 21.855], [7.252, 7.824, 19.66], [8.48, 5.987, 21.363], [8.517, 7.738, 23.316], [3.232, 5.982, 21.363], [1.974, 9.489, 22.944], [3.23, 2.489, 21.369], [4.637, 4.231, 21.854], [2.71, 4.289, 17.877], [5.754, 5.98, 21.564], [0.605, 4.2, 17.935], [4.535, 7.718, 19.766], [7.277, 0.517, 19.341], [6.51, 0.466, 16.012], [1.224, 5.815, 19.022], [2.33, 5.261, 14.535], [9.067, 6.516, 15.038], [9.944, 2.599, 14.236], [5.443, 7.504, 14.944], [6.956, 6.124, 17.743], [7.953, 7.737, 12.588], [1.306, 2.46, 18.838], [2.102, 2.923, 14.009], [6.671, 9.305, 13.313], [8.01, 2.718, 15.639], [0.817, 4.05, 15.896], [3.557, 1.508, 12.461], [3.318, 0.197, 15.99], [0.102, 3.647, 12.16], [10.174, 9.334, 12.322]]}, "notes_on_the_results": {"known_limit": "Where our DFT code holds a lanthanide's 4f shell in the core, it uses pslibrary's PAW files with an added f projector. That projector was set by agreement with VASP, so a repeat in VASP isn't wholly independent. "}, "run_times": ["melt and quench of 2 cells with the learned potential PET-MAD, 64 runs (161 atoms): 2,515 to 6,656 s each on 4 vCPUs (AMD EPYC, Intel Xeon).", "r²SCAN relaxation in our DFT code, 128 runs (161 atoms): 128 to 1,848 s each on 16 vCPUs (AMD EPYC, Intel Xeon).", "HSE06 single point in our DFT code, 4 runs (161 atoms): 502 to 836 s each on 16 vCPUs (AMD EPYC, Intel Xeon)."]}